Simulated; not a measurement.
{"formula": "SrSnO2", "space_group": "Pmmn", "property": "spin–orbit splittings at the band edges", "method": {"name": "r²SCAN with spin–orbit coupling", "program": "dft", "known_error": "In our tests on 11 semiconductors with no atom heavier than tellurium, r²SCAN's split-off energies were typically 5% under the measured ones (in Carrier and Wei, arXiv:cond-mat/0403409), while its gaps are usually too narrow, and its spin splittings have had only one test against measurement (Sakano et al., arXiv:1205.3005)."}, "notes": ["The bands, and so the gap, were made self-consistent with spin–orbit coupling, with no atom moved.", "The crystal has an inversion, which with time reversal keeps every level twofold, so no band's spins are split.", "Coordinates of k are in the reciprocal axes of the conventional cell.", "The remaining notes are on the crystal's structure and ground state.", "The gap in r²SCAN+rVV10 is typically 20 to 30% too narrow, by our tests."], "structure": {"origin_choice": 2, "cell": {"a": 3.695, "b": 6.104, "c": 7.275}, "sites": [["Sr", "2a", 0.25, 0.25, 0.1135], ["Sn", "2a", 0.25, 0.25, 0.6348], ["O", "4e", 0.25, 0.0142, 0.8195]], "relaxed_in": "r²SCAN+rVV10", "starting_structure": "a calculated one from the Alexandria database"}, "values": {"r²SCAN_gap_without_the_coupling_eV": 1.35, "r²SCAN_gap_with_the_coupling_eV": 1.35, "valence_top_at": "near k = (0.43, 0, 0)", "conduction_bottom_at": "near k = (0.49, 0.46, 0.5)", "valence_spin_splitting_meV": 0, "valence_spin_splitting_coefficient_α_eV_Å": 0, "conduction_spin_splitting_meV": 0, "conduction_spin_splitting_coefficient_α_eV_Å": 0}, "ground_state": {"method": "r²SCAN+rVV10", "program": "dft", "energy_above_hull_meV_per_atom": 187, "magnetic_order": "none"}, "notes_on_the_results": {"notes": ["Without the coupling, neither edge is a threefold level that lies clear of the other bands, so no split-off energy is given."]}, "run_times": {"this_property": ["r²SCAN single point, 2 runs (8 atoms): 6 s (60 k-points) and 9 s (240 k-points) on 4 vCPUs (AMD EPYC).", "r²SCAN single point with band energies, 6 runs (8 atoms, 60 k-points): from 6 s (bands at 7 k-points) to 11 s (bands at 89 k-points) on 4 vCPUs (AMD EPYC), summing to 46 s.", "r²SCAN+SOC single point with band energies (8 atoms, 60 k-points, with a search for the band edges over many further k-points): 7 s on 16 vCPUs (AMD EPYC).", "Together these used 5.9 vCPU-minutes."]}}